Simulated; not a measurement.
{"formula": "PrFeGe3", "space_group": "I4mm", "property": "magnetic ordering temperature, exchange couplings and magnons", "method": {"name": "r²SCAN linear response, with a classical Monte Carlo", "program": "Our DFT code and UppASD 6.0.2"}, "notes": ["The spins are turned slightly, with all the electrons free to relax, and the energy is mapped on E = −Σ J e·e over pairs of unit vectors, so a positive J favours parallel spins.", "The model leaves out anisotropy, which can hold a collinear order against a small gain.", "The Curie–Weiss temperature is much rougher than an ordering temperature, and can have the wrong sign where couplings compete.", "A coupling's neighbours are the number of such pairs that an atom of its first site has, on average.", "An element's sites are numbered as they come in the structure.", "The remaining notes are on the crystal's structure and ground state.", "Pr is calculated as trivalent, with its 4f electrons held in the core, so their moment and levels are left out. Its PAW file is pslibrary's, regenerated with an added f projector that was set by agreement with VASP.", "r²SCAN puts the magnetic metals Cr, Fe and Co too low in energy beside many of their compounds, so one that has been made can seem unstable, most of all where that element is among its competing phases.", "r²SCAN can give a metal moments that are too large, or that the real one lacks, and can choose the wrong order."], "caution": "Some of these results are doubtful; see the notes after them.", "structure": {"cell": {"a": 4.368, "c": 9.894}, "sites": [["Pr", "2a", 0, 0, 0], ["Fe", "2a", 0, 0, 0.3301], ["Ge", "2a", 0, 0, 0.5616], ["Ge", "4b", 0, 0.5, 0.2413]], "relaxed_in": "r²SCAN", "starting_structure": "a calculated one from the Materials Project"}, "values": {"curie_temperature_without_4f_moments_K": null, "mean_field_temperature_without_4f_moments_K": null, "curie_weiss_temperature_without_4f_moments_K": 365, "model_keeps_the_order": false, "magnon_bandwidth_meV": null, "mean_spins_with_what_they_induce_μB": {"Fe": 1.07}, "chief_couplings": [{"pair": "Fe–Fe", "distance_Å": 4.37, "neighbours": 4, "J_meV": 0.6}, {"pair": "Fe–Fe", "distance_Å": 5.83, "neighbours": 8, "J_meV": 15.7}, {"pair": "Fe–Fe", "distance_Å": 6.18, "neighbours": 4, "J_meV": -2.0}, {"pair": "Fe–Fe", "distance_Å": 8.5, "neighbours": 16, "J_meV": -1.4}, {"pair": "Fe–Fe", "distance_Å": 8.74, "neighbours": 4, "J_meV": -1.6}, {"pair": "Fe–Fe", "distance_Å": 9.89, "neighbours": 2, "J_meV": 3.6}, {"pair": "Fe–Fe", "distance_Å": 12.19, "neighbours": 16, "J_meV": -0.8}]}, "ground_state": {"method": "r²SCAN", "program": "our DFT code", "energy_above_hull_meV_per_atom": 56, "magnetic_order_without_4f_moments": "ferromagnetic"}, "notes_on_the_results": {"notes": ["In this calculation it is a metal. The moments on Pr (0.16 μB) and Ge1 (0.13 μB) count as induced, and not as spins. Induced moments are by Hirshfeld's partitioning. The 4f spins of Pr are left out, since those electrons are held in the core. So these results are for the other spins alone. In the real crystal the 4f spins couple to those, which can change the order, its temperature and its magnons, most where the other spins' own couplings are weak.", "All of one atom's couplings add up to: Fe +94.4 meV. The model fades them out between 12 and 24 Å, and each sum is of the faded ones, though the chief couplings are given whole.", "Cooled in UppASD, the model ends in a spiral with a period of about 17 Å, 8.3 meV per spin below this order. That gain is 15.0% of the cooled state's energy. In that state the Fe–Fe pairs at 5.83 Å that are parallel in this order have a mean cosine of +0.71, and the Fe–Fe pairs at 8.50 Å that are parallel in this order have a mean cosine of −0.12.", "In a classical Monte Carlo (UppASD) the cooled state orders at 287 K, against 426 K in mean field. Since that state isn't the collinear order that was calculated, neither of its temperatures is given as a value. Couplings from small turns may not hold so far from the calculated order, so they suggest only that turning some spins would lower it. Moments this small change their size as they turn, which the model leaves out, so the temperatures may be wrong by a factor of two or more.", "The response is on a k-mesh of 1,024 points, with a smearing of 0.1 eV.", "A metal's distant couplings converge slowly. In our test on 142 metals of up to 16 atoms, by the force theorem, a k-mesh 1.5 times as fine, with the couplings faded out by 36 Å, changed the mean-field temperature by a median 1%. It changed those stiffnesses and magnon speeds that we would give as values by a median 3%, and one in ten by over 14%, and it reversed the order's stability against small turns in 9 of the metals.", "The remaining notes are on the crystal's structure and ground state.", "Learned potentials relaxed some other structures of this formula and put them higher, and DFT didn't calculate them, so one may still be lower."]}, "run_times": {"this_property": ["Our DFT code, r²SCAN single point (5 atoms, 147 k-points, spin-polarised, light settings): 10 s on 4 vCPUs (AMD EPYC).", "Our DFT code, r²SCAN single point with exchange couplings (5 atoms, 1,024 k-points, spin-polarised): 16 min on 4 vCPUs (Intel Xeon).", "UppASD, classical Heisenberg Monte Carlo temperature scan with the model's ground state (1 spin and 306 couplings per cell, supercells of some thousands of spins): 8.7 min on 2 vCPUs (AMD EPYC).", "Together these used 81 vCPU-minutes."]}}